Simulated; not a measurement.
{"formula": "SmOF", "space_group": "R-3m", "property": "point defect", "of": {"defect": "Mg on Sm's site"}, "method": {"name": "r²SCAN supercell at one k-point, searched from several starting structures in PBEsol, corrected for its size, and set against HSE06's band edges", "program": "VASP 6.6.1, with our DFT code for the band edges and the permittivity, and pydefect 0.10.1 for the correction", "known_error": "Twenty-four acceptors' levels were 0.26 eV from measured ones on average, and mostly too deep, and localised holes were up to 0.8 eV too deep; formation energies were 0.5 eV off for Schottky and Frenkel pairs, nearly all in halides, and a like calculation of neutral oxygen vacancies was 0.8 eV off."}, "notes": ["Charges from +1 to −1 were calculated, in a supercell of 66 atoms whose images lie 10.3 Å apart. There, at one mean-value k-point, away from Γ, VASP relaxed eight defect structures with PBEsol, and then, with r²SCAN, the best at each charge that the defect held. A relaxation stops, often at its first step in the second functional, once it is predicted to gain under 4 meV more in the first or 8 meV in the second, and that gain is counted. One that runs out of steps may have up to 50 meV left. The size correction (after Kumagai and Oba) uses a static permittivity of 11.7 to 12.7 by axis.", "Aligned by the mean electrostatic potential, HSE06's valence-band top lies 0.71 eV below r²SCAN's, and its conduction-band bottom 0.40 eV above r²SCAN's, whose gap is 5.13 eV with the supercell's settings. The 4f electrons of Sm are held in the core, so any band edge, level or trapping that they would bring is left out. Unless it is said below, a deep level stays put while those edges move, so its depth changes by that edge's shift.", "The competing phases have Sm only as trivalent, so a real phase with another valence could raise the defect's least cost.", "The remaining notes are on the crystal's structure and ground state.", "Sm is calculated as trivalent, with its 4f electrons held in the core, so their moment and levels are left out. Its PAW file is pslibrary's, regenerated with an added f projector that was set by agreement with VASP.", "Sm's empty 4f level may really lie below the conduction band, and narrow the gap.", "The gap in r²SCAN is usually too narrow, unless a real 4f level lies inside it."], "caution": "Some of these results are doubtful; see the notes after them.", "values": {"host_band_gap_eV": 6.24, "stable_charges": [0, -1], "further_charges_may_be_stable": true, "transition_levels": [{"charges": "0/-1", "above_valence_band_eV": 1.42, "below_conduction_band_eV": 4.82, "kind": "hole localised at the defect"}], "formation_energy_with_fermi_level_at_valence_band_top_eV": {"0": 2.48, "-1": 3.9}, "formation_energy_with_fermi_level_in_mid_gap_eV": 0.78, "growth_for_these_energies": {"favours_the_defect": "most", "chemical_potentials_from_elements_at_0_K_eV": {"Mg": -4.85, "Sm": -8.04}, "in_equilibrium_with": ["O₂ gas at 1000 K and 1 bar", "solid MgF₂ from the Materials Project", "solid MgO from the Materials Project"]}, "unpaired_electrons_outside_4f_shells": {"0": 1, "-1": 0}, "capture_of_a_carrier": {"charge_before": 0, "captures": "electron", "zero_phonon_line_eV": 4.82, "relaxation_energy_eV": 1.69, "mean_phonon_energy_meV": 47, "huang_rhys_factor": 36.2, "classical_barrier_to_nonradiative_capture_eV": 1.44, "emission_peak_if_radiative_eV": 3.13, "emission_width_at_300_K_eV": 0.78}}, "structure": {"cell": {"a": 3.898, "c": 19.401}, "sites": [["Sm", "6c", 0, 0, 0.2419], ["O", "6c", 0, 0, 0.1215], ["F", "6c", 0, 0, 0.3697]], "relaxed_in": "r²SCAN", "starting_structure": "a calculated one from the Materials Project"}, "ground_state": {"method": "r²SCAN", "program": "our DFT code", "energy_above_hull_meV_per_atom": 0, "magnetic_order_without_4f_moments": "none"}, "notes_on_the_results": {"notes": ["At the level (0/−1) the hole is localised on a pair of O that were 2.83 Å apart. Its energy is taken from the orbital that it empties, in the distorted cell with that orbital filled, since r²SCAN would spread it out, and moves with the valence-band top from r²SCAN to HSE06. It isn't known whether the defect can turn positive, since no starting structure put a second hole into the first one's distortion.", "At a charge of −1, it has 4 O at 2.05 to 2.10 Å, where Sm had 4 O at 2.33 Å and 4 F at 2.49 Å (of which 4 F are now 2.87 to 2.97 Å away), and lies 0.4 Å off the site. At a charge of 0 the defect has the localised hole. It is shared by two O, which close from 2.83 to 2.41 Å and hold 55% and 31% of its orbital.", "At a charge of 0 the defect can capture an electron from the conduction-band bottom, which frees 4.82 eV. The atoms then move, by 3.5 amu^½ Å in mass-weighted distance, and give 1.69 eV to phonons, so the emission peaks at 3.13 eV. Of that relaxation, 0.44 eV is the correction for the cell's size, mostly for the ions' polarisation beyond it. The motion and its forces are only those within the cell. By the forces that set off that motion, the phonons' mean energy is 47 meV, and so the Huang–Rhys factor is 36. That makes the band 0.66 eV wide at half its height in the cold, and 0.78 eV at 300 K. The two states' parabolas cross 1.4 eV up, which is the classical barrier to capture without light. Any error in HSE06's gap passes into these energies. Stiff modes rule the phonons' mean energy, so the Huang–Rhys factor is a lower bound. The electron is taken from its band's edge, though by this method it first traps itself in this crystal, by perhaps 0.60 eV, which would lower the zero-phonon line by as much. In our tests in GaN, this method's emission peaks were 0.15 to 0.9 eV too low.", "By this method a hole also traps itself in the perfect crystal, by 0.76 eV, so no more than the rest of its depth binds it to the defect.", "F₂ and O₂ are taken as no richer than at 1000 K and 1 bar, and all else is at 0 K. With the Fermi level less than 2.34 eV below the conduction-band bottom its energy is below zero, so it would form until it had pushed the Fermi level back.", "Only the nearest neighbours are listed, so longer bonds may be left out. HSE06 often makes so wide a gap too narrow, by a few tenths of an eV or, in the widest, by over 2 eV, so levels may lie further from one edge or both than is given, and one just inside the true gap may be missed. The edges' error also passes into the formation energies of charged states, and of those with a shallow or localised carrier."]}, "run_times": {"this_property": ["Our DFT code, r²SCAN single point (6 atoms, 108 k-points): 3 s on 4 vCPUs (Intel Xeon 6975P-C).", "Our DFT code, HSE06 single point with band energies (6 atoms, 64 k-points, bands at 2 k-points): 18 s on 16 vCPUs (Intel Xeon).", "Our DFT code, r²SCAN single point with band energies (6 atoms, 256 k-points, bands at 4 k-points): 9 s on 4 vCPUs (Intel Xeon Platinum 8259CL).", "Our DFT code, r²SCAN DFPT Γ-point phonons, permittivity and Born charges with their ground state (6 atoms, 108 k-points): 70 s on 4 vCPUs (AMD EPYC).", "pydefect, finite-size charge corrections, 14 runs: 1 to 3 s each on 4 vCPUs (AMD EPYC), summing to 28 s.", "Its runs, timed or not, include those on the perfect crystal, and any on an element, but not those behind its hull of competing phases."]}}